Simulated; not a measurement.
{"formula": "Hf3O3N2", "space_group": "Cmcm", "property": "point defect", "of": {"defect": "N on O's site", "site": ["O", "4c", 0, 0.7519, 0.25]}, "method": {"name": "HSE06 supercell at one k-point, with the atoms held where r²SCAN left them after a search in PBEsol, and corrected for its size", "program": "VASP 6.6.1, with our DFT code for the band gap and the permittivities, and pydefect 0.10.1 for the correction"}, "notes": ["Charges from +1 to −1 were calculated, in a supercell of 80 atoms whose images lie 10.5 Å apart. There, at one mean-value k-point, away from Γ, VASP relaxed nine defect structures with PBEsol, and then, with r²SCAN, the best at each charge that the defect held. A relaxation stops, often at its first step in the second functional, once it is predicted to gain under 4 meV more in the first or 8 meV in the second, and that gain is counted. One that runs out of steps may have up to 50 meV left. The size correction (after Kumagai and Oba) uses a static permittivity of 12 to 22 by axis. Of two sites it is on the one that is lowest at a charge of −1, by 0.74 eV in PBEsol. Its other charges were started only there, and on another site its levels may differ.", "Only the nearest neighbours are listed, so longer bonds may be left out.", "The remaining notes are on the crystal's structure and ground state.", "The gap in r²SCAN is typically 20 to 30% too narrow, by our tests."], "caution": "Some of these results are doubtful; see the notes after them.", "structure": {"cell": {"a": 4.031, "b": 10.51, "c": 10.535}, "sites": [["Hf", "4c", 0, 0.1918, 0.25], ["Hf", "8f", 0, 0.1438, 0.5571], ["O", "4c", 0, 0.7519, 0.25], ["O", "8f", 0, 0.0436, 0.116], ["N", "8f", 0, 0.3008, 0.0789]], "relaxed_in": "r²SCAN", "starting_structure": "a calculated one from the Materials Project"}, "values": {"host_band_gap_eV": 4.58, "stable_charges": [0, -1], "transition_levels": [{"charges": "0/-1", "above_valence_band_eV": null, "below_conduction_band_eV": null}]}, "ground_state": {"method": "r²SCAN", "program": "our DFT code", "energy_above_hull_meV_per_atom": 25, "magnetic_order": "none"}, "notes_on_the_results": {"notes": ["VASP then ran HSE06 on two of the defect's structures and on the perfect cell, with the atoms held. Those are the states that were stable in r²SCAN or might become so, and the hybrid hasn't tested any other charge. The valence-band top is the perfect cell's highest level, moved by r²SCAN's step from its k-point to the true top, and the gap of 4.6 eV is HSE06's by our DFT code. These values leave out spin–orbit coupling, which hardly changes the ground state's gap.", "A carrier is widely spread in the hybrid. In so small a cell its exchange with itself and the size correction then make its level too deep, so that isn't settled. In our tests such acceptors came out 0.15 to 0.35 eV deeper than measured.", "As the Fermi level rises through the gap, the defect's charge goes from 0 to −1. (0/−1) isn't settled, and came out 0.33 eV above the valence-band top and 4.25 eV below the conduction-band bottom. No positive state was found to be stable in the gap.", "Counting from the valence-band top, the study from r²SCAN's energies, in the same gap, has (0/−1) not settled.", "At a charge of −1, it has 4 Hf at 2.07 to 2.22 Å, where O had 4 Hf at 2.11 to 2.31 Å. At a charge of 0, with one unpaired electron and 52% of the atoms' spin on six N, it has 4 Hf at 2.09 to 2.21 Å, where O had 4 Hf at 2.11 to 2.31 Å.", "At a charge of 0 a carrier has a wide orbital, which in so small a cell gains up to 0.12 eV too much by exchange with itself, so it may be bound that much less. At a charge of 0 the structure wasn't relaxed in the hybrid, and may spread the hole too far in so polar a crystal, so its level may be deeper.", "HSE06 often makes so wide a gap too narrow, by a few tenths of an eV or, in the widest, by over 2 eV, so levels may lie further from one edge or both than is given, and one just inside the true gap may be missed.", "The remaining notes are on the crystal's structure and ground state.", "The crystal lies 25 meV per atom above another structure of this formula, one from our own calculations in space group Cmc2_1."], "on_the_method": {"known_error": "This sort of defect wasn't checked systematically, but donors' levels deeper than 0.1 eV were 0.3 eV from measured ones on average, and anion vacancies' 0.5 eV."}}, "run_times": {"this_property": ["Our DFT code, r²SCAN single point (16 atoms, 48 k-points): 7 s on 4 vCPUs (Intel Xeon).", "Our DFT code, HSE06 single point with band energies (16 atoms, 24 k-points, bands at 3 k-points): 56 s on 16 vCPUs (Intel Xeon).", "Our DFT code, r²SCAN single point with band energies (16 atoms, 96 k-points, bands at 4 k-points): 12 s on 4 vCPUs (Intel Xeon 6975P-C).", "Our DFT code, r²SCAN DFPT Γ-point phonons, permittivity and Born charges with their ground state (16 atoms, 48 k-points, further k-points of its own for the field's response): 60 s on 16 vCPUs (AMD EPYC).", "pydefect, finite-size charge corrections, 17 runs: 1 to 2 s each on 4 vCPUs (AMD EPYC), summing to 33 s.", "Its runs, timed or not, include those on the perfect crystal, and the semilocal search for the defect's structures."]}}